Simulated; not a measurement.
{"formula": "KF", "space_group": "Fm-3m", "property": "the electronic and static permittivities, Born charges and optical vibrations at Γ", "method": {"name": "the dielectric response, starting from the crystal as relaxed in r²SCANh", "program": "our DFT code", "run_in": "r²SCANh", "as_run": ["Our DFT code calculated the response to a field and the vibrations at Γ by perturbation theory in r²SCANh, for the relaxed crystal."], "by_quantity": ["birefringence: r²SCANh, of the electrons alone, at long wavelengths; in size", "refractive index: r²SCANh, of the electrons alone, at long wavelengths"], "in_general": "Perturbation theory gives the electronic permittivity and, except in most magnets, the Born charges. Where it can't take the ground state's functional, another stands in. Harmonic vibrations give the ions' part. Against measurements, r²SCAN's electronic permittivity was typically 5% off (HSE06's 2%), at worst 31% high or 66% low, and the top frequency 3%. Across 120 crystals, r²SCAN's static permittivity was typically 4% off below 20, and 21% above. Our DFT code gives the electrons' response and force constants. A repeat uses VASP. Our own scripts take slopes where runs give only forces or Berry phases, impose symmetry and sum rules, find the modes, and apply Gonze and Lee's formulas."}, "notes": ["Our DFT code calculated the response to a field and the vibrations at Γ by perturbation theory in r²SCANh, for the relaxed crystal."], "structure": {"cell": {"a": 5.31}, "sites": [["K", "4a", 0, 0, 0], ["F", "4b", 0.5, 0.5, 0.5]], "relaxed_in": "r²SCANh", "starting_structure": "a measured one from the Crystallography Open Database"}, "values": {"electronic_permittivity": 1.9, "static_permittivity": 5.4, "refractive_index": 1.38, "birefringence": 0, "lowest_optical_vibration_at_Γ_in_cm⁻¹": 195, "highest_vibration_at_Γ_without_the_longitudinal_shift_in_cm⁻¹": 195, "highest_vibration_at_Γ_with_the_longitudinal_shift_in_cm⁻¹": 327}, "notes_on_the_results": {"notes": ["Electronic permittivity ε∞, with the ions held: 1.90. Well below the gap and above the vibrations, the mean gives a refractive index of 1.380.", "Born charges in e, as means over directions: K +1.13, F −1.13.", "Static permittivity, with the ions free and the cell held: 5.37. The ions' part comes from the vibration at 195 cm⁻¹, whose kinetic energy is 67% F and 33% K.", "Optical vibrations at Γ, without the longitudinal shift, in cm⁻¹: 195* (×3). Those marked * are infrared-active. With the field that a long polar wave brings, the highest frequency in any direction is 327 cm⁻¹."]}, "run_times": {"this_calculation": ["Our DFT code, r²SCANh DFPT Γ-point phonons with their ground state (2 atoms, 6×6×6 k-mesh): 51 s on 16 vCPUs (Intel Xeon).", "Our DFT code, r²SCANh single point (2 atoms, 4×4×4 k-mesh): 2 s on 16 vCPUs (Intel Xeon).", "Our DFT code, r²SCANh DFPT permittivity and Born charges with their ground state (2 atoms, 4×4×4 k-mesh): 4 s on 16 vCPUs (Intel Xeon).", "Together these used 15 vCPU-minutes."]}}